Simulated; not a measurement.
{"formula": "IrSbS4", "space_group": "C2/m", "property": "Mössbauer parameters", "of": {"nucleus": "121Sb"}, "method": {"name": "r²SCAN+rVV10", "program": "dft", "known_error": "In our tests its isomer shifts missed 16 measured ones by 0.5 mm/s on average, and its quadrupole couplings missed 83 measured ones of various elements, three of them Sb's, by 10% in the median."}, "notes": ["The parameters are for atoms at rest. Velocities are for the γ ray of 37.13 keV. The coupling is eQVzz, for the ground level's tabulated quadrupole moment Q of −543 mb (Stone, IAEA, INDC(NDS)-0833, 2021).", "The isomer shift is against InSb, from the density at the nucleus by a straight line that is fitted to the measured shifts of 16 sites. In our tests that line put InSb itself at +0.47 mm/s, and not at zero. How well it ranks similar crystals hasn't been tested.", "Spin–orbit coupling is left out, which can move the gradients at and beside Ir and Sb. In our tests it moved some heavy elements' by next to nothing, and Bi's in Bi₂Se₃ by over half.", "The remaining notes are on the crystal's structure and ground state.", "The gap in r²SCAN+rVV10 is typically 20 to 30% too narrow, by our tests."], "values": {"sites": {"Sb": {"isomer_shift_mm_per_s": 0.08, "quadrupole_coupling_mm_per_s": 4.8, "Vzz_1e21_V_per_m2": -10.9, "asymmetry": 0.54, "Vzz_axis": "at 24° to its shortest bond (to S)"}}}, "structure": {"cell": {"a": 12.655, "b": 3.603, "c": 6.203, "beta": 117.77}, "sites": [["Ir", "2a", 0, 0, 0], ["Sb", "2d", 0, 0.5, 0.5], ["S", "4i", 0.1238, 0, 0.8083], ["S", "4i", 0.3874, 0, 0.7421]], "relaxed_in": "r²SCAN+rVV10", "starting_structure": "a calculated one from the Alexandria database"}, "ground_state": {"method": "r²SCAN+rVV10", "program": "dft", "energy_above_hull_meV_per_atom": 0, "magnetic_order": "none"}, "notes_on_the_results": {"notes": ["By Löwdin's projections, Sb's valence shell holds 1.52 s and 2.44 p electrons, of which the p orbital along the axis of Vzz holds 0.84 electrons, and the two across it 0.80 each on average. These counts move charge from anions to cations, so they compare only between sites with like neighbours, and to about 0.03 electron. In our tests an imbalance of under 0.2 electron followed the gradient poorly. In a few test crystals an s electron was worth about −19 mm/s of shift, and a p electron +1."]}, "run_times": {"this_property": ["r²SCAN+rVV10 single point with electric field gradients (6 atoms, 324 k-points): 13 s on 4 vCPUs (AMD EPYC).", "r²SCAN+rVV10 single point (6 atoms, 324 k-points): 16 s on 4 vCPUs (Intel Xeon).", "Together these used 1.9 vCPU-minutes."]}}